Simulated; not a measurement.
{"formula": "Mn2FeCr3O8", "space_group": "R-3m", "property": "effective masses", "method": {"name": "r²SCAN+U without spin–orbit coupling or phonons, as the bare bands' conductivity masses, averaged over each edge's carriers at 300 K", "program": "The DFT code and BoltzTraP2 26.3.1"}, "notes": ["A carrier's mass is the harmonic mean over directions.", "The distance to the next band is the least at one k-point, among the states within 0.1 eV of the edge.", "The masses are averaged over magnetic domains.", "The moments are held in their order, which a real crystal may have lost at 300 K. Another order, even of nearly the same energy, can halve or double a heavy mass.", "Values are capped at 50 mₑ. A heavier mass is only rough, and the interpolation's noise can make it far too light.", "These masses can depend strongly on the U, and with the same U two codes differed by a quarter in one of our tests. Real carriers in such a crystal may hop as small polarons, which are left out.", "The remaining notes are on the crystal's structure and ground state.", "In our tests on oxides, the gap in r²SCAN with a U missed measured ones by 0.5 eV on average, and was about as often too wide as too narrow.", "r²SCAN+U can choose the wrong magnetic order, or give one to a crystal that really has none."], "caution": "Some of these results are doubtful; see the notes after them.", "structure": {"cell": {"a": 5.985, "c": 14.698}, "sites": [["Mn", "6c", 0, 0, 0.376], ["Fe", "3a", 0, 0, 0], ["Cr", "9d", 0.5, 0, 0.5], ["O", "6c", 0, 0, 0.2364], ["O", "18h", 0.1497, 0.8503, 0.0891]], "relaxed_in": "r²SCAN+U (U = 1.7 eV on Mn, 2.5 eV on Fe and 1 eV on Cr)", "starting_structure": "a calculated one from the Materials Project"}, "values": {"electron_mass_mₑ": 27, "electron_masses_by_direction_mₑ": {"in the ab plane": 19, "along c": "over 50"}, "electron_density_of_states_mass_mₑ": 16, "effective_density_of_conduction_states_at_300_K_per_cm3": 1.6e+21, "distance_to_the_next_conduction_band_of_its_spin_eV": 0.0, "hole_mass_mₑ": 5.0, "hole_masses_by_direction_mₑ": {"in the ab plane": 3.7, "along c": 15}, "hole_density_of_states_mass_mₑ": 5.2, "effective_density_of_valence_states_at_300_K_per_cm3": 3e+20, "distance_to_the_next_valence_band_of_its_spin_eV": 0.01}, "ground_state": {"method": "r²SCAN+U", "program": "dft", "energy_above_hull_meV_per_atom": 3, "magnetic_order": "antiferromagnetic"}, "notes_on_the_results": {"notes": ["Electrons: 18.8 mₑ in the ab plane and 290 along c, with a harmonic mean of 27.3. Their density-of-states mass, with all bands and valleys, is 15.8 mₑ. At the edge's own wavevector, the next band of its spin lies 0.05 eV higher. Among the states within 0.1 eV of the edge, that vertical distance falls to zero.", "The magnetic cell is twice as large as the crystal's primitive cell. That folds the bands, so the next band can be the same one, brought from another wavevector.", "The remaining notes are on the crystal's structure and ground state.", "In rougher runs, whose k-points may differ, another magnetic order lies only 2.1 meV per Mn or Fe or Cr atom above the one that is given, and has a gap in r²SCAN+U that is about 0.3 eV narrower.", "In its magnetic order, a distortion strains the crystal by up to 0.4% and shifts atoms by up to 0.02 Å, which is averaged out in the structure that is given."], "on_the_method": {"known_error": "We have no test on magnets or on bands as narrow as its electrons' and holes', whose masses depend strongly on the functional and the U, and whose real carriers often hop as small polarons."}}, "run_times": {"this_property": ["r²SCAN+U single point with band energies, 6 runs (28 atoms, 108 k-points, spin-polarised): from 26 s (bands at 2 k-points) to 3.0 min (bands at 320 k-points) on 16 vCPUs, summing to 12 min.", "BoltzTraP2, band interpolation and Boltzmann transport (28 atoms, 18 bands, 336 irreducible k-points): 9 s on 4 vCPUs (AMD EPYC).", "Together these used 3.2 vCPU-hours."]}}